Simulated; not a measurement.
{"fragment": "CH2NC", "formula": "C2H2N", "face": "β-Mo₂N(001)", "about": "Part of a network of reactions for the thermal atomic layer deposition of Mo2N on itself. The slab was cut from the crystal at rev-vdW-DF2's lattice (a = 4.244, c = 7.987 Å), and is 10.3 Å thick, with its lowest 67% of atoms held and Mo and N outermost. In rev-vdW-DF2 it had the lowest surface energy of 12 endings with the film's own formula, of 8 low-index faces that aren't polar, each in its smallest cell. In rev-vdW-DF2's tests of this slab with Cl, CO and an adatom, a finer k-mesh than the energies' moved an energy of adsorption by up to 0.03 eV (1.3%), a wider cell (where the site was the same) by 0.01 eV (0.4%), and more held layers by 0.01 eV (0.6%), where the percentages are of those energies' mean size. In rev-vdW-DF2 3.5% of the bulk crystal's phonon modes are imaginary, down to 125i cm⁻¹, so it may distort, though this slab didn't. By that functional's static energies this ending would take up more N wherever the film is stable, so a lone fragment here binds to a face that would probably be partly covered. Vibrations are taken on a rigid slab, so by the reduced mass the stretch of a bond to one of its N, other than H's, can be a quarter or more too low. The film is taken to be this form of the crystal, though it may grow in another, or be amorphous.", "method": "Plane-wave PAW DFT. rev-vdW-DF2 made the structures and vibrations, from starts that learned potentials proposed, and r²SCAN+rVV10, optB88-vdW and RPBE are single points on those structures. optB88-vdW is close kin to rev-vdW-DF2, so their agreement shows little, and RPBE has no dispersion, so it binds large fragments too weakly. A star marks what is adsorbed. Each fragment is alone in its cell on a clean face, where a film that grows is crowded and rough. Energies are electronic, with no zero-point energy unless they say so. The slab is Mo72N36, with its lowest 72 atoms held, in a cell of 1.08 nm² by 25 Å, with a dipole correction. Its k-mesh is 2×2 shifted for structures and 3×3 shifted for energies, which are extrapolated from a Gaussian smearing of 0.2 eV. Each energy had a search for lower electronic states. rev-vdW-DF2's also tested for a magnet, and the other methods have spin only where it found one. Free molecules and solids were relaxed in rev-vdW-DF2 too, in cells and meshes of their own, and each method has one cutoff for them and the slab. Atoms count as bonded within 1.22 times the sum of their covalent radii plus 0.1 Å, and hollows of different stacking aren't told apart. Wavenumbers are with the slab held still, so by the reduced mass the stretch of a bond to one of its atoms is too low, by up to about half where that atom is much the lighter.", "search": "The learned potential PET-MAD relaxed 112 starts, which were made by docking it at random sites. It then tried 64 changes to the lowest. Another learned potential relaxed 144 more starts. DFT relaxed 2 of the proposed structures.", "known_errors": ["Against 9 binding energies of H, O and small molecules on Ru, Rh and Ir, derived from measurements, the mean absolute error was 0.33 eV (29% of the mean size) in rev-vdW-DF2, 0.49 (43%) in r²SCAN+rVV10, 0.33 (29%) in optB88-vdW and 0.29 (25%) in RPBE. In rev-vdW-DF2, all of them were too strong. RPBE's error is mostly that of NH₃ and two alkanes, which it binds too weakly or not at all. In rev-vdW-DF2, 7 differences between them of over 0.2 eV (0.61 on average) were 25% off, and 100% had the right sign. So rev-vdW-DF2 missed our pass mark (0.2 eV and 25%, with differences under 50% off and 85% right in sign). Trends between faces are barely tested. No measured case had a halogen, a precursor or a large ligand, or was on Mo or a compound.", "A random 75 early fragments were searched again, about three times as hard and from another seed. In rev-vdW-DF2 that found a state over 0.1 eV lower (3% of a mean formation energy) in 6 of them, by at most 0.8 eV. The larger ones among them had had about 50 to 65 starts on PET-MAD, where later ones have 112."], "first_starts_that_became_something_else_on_PET-MAD": {"cyclo[CCH2N]*": 1}, "formation_energy_eV": {"reaction": "2 CH4(g) + NH3(g) → CH2NC* + 4.5 H2(g)", "rev-vdW-DF2": 1.86, "r²SCAN+rVV10": 2.21, "optB88-vdW": 1.87, "RPBE": 3.1, "range": "1.24 eV, 55% of their mean size (0.35 eV without RPBE)", "signs": "agree"}, "in_rev-vdW-DF2": {"bonded": "C to 4 Mo; N to 2 Mo; C to 1 Mo", "bonds_to_the_slab_Å": {"C1–Mo(s)": [2.06, 2.15, 2.52, 2.66], "N2–Mo(s)": [2.13, 2.32], "C3–Mo(s)": [2.21]}, "own_bonds_Å": {"C1–N2": 1.36, "N2–C3": 1.42, "C3–H4": 1.1, "C3–H5": 1.09}, "bader_charge_e": -1.21, "bader_charges_e": {"C1": -0.22, "N2": -1.2, "C3": 0.13, "H4": 0.04, "H5": 0.03}, "work_function_eV": {"clean": 4.15, "with_it": 4.16}, "d_band_centre_of_the_bonded_atoms_when_clean_eV": -0.3, "largest_move_of_a_slab_atom_Å": 0.18, "wavenumbers_cm-1": "181 229 293 365 395 461 595 679 874 1008 1132 1243 1408 2998 3099", "poses_and_their_eV_above_it_on_the_structures_mesh": [["C to 4 Mo; N to 2 Mo; C to 1 Mo", 0.0], ["C to 4 Mo; N to 2 Mo; C to 1 Mo", 0.03]], "structure_Å": "C1 0.00 0.00 0.89; N2 -1.27 0.05 1.38; C3 -1.89 -1.09 1.95; H4 -1.21 -1.73 2.51; H5 -2.84 -0.86 2.44; Mo(s) -1.88 -1.52 -0.22; Mo(s) 1.09 1.33 -0.25; Mo(s) -1.81 1.35 -0.22; Mo(s) 1.05 -1.50 -0.23"}, "doubts": ["Some of these results are doubtful; see the notes after them."], "notes_on_the_results": {"doubts": ["It had the program's warning on its electronic state: density in vacuum."]}, "run_times": ["a search for a fragment's poses with the learned potential PET-MAD (113 atoms): 869 s on 16 vCPUs (Intel Xeon).", "relaxations with a learned potential, and not DFT (113 atoms): 15 s on one shared H100.", "rev-vdW-DF2 relaxation of a slab, 3 runs (108 to 113 atoms): 56 to 164 s each on 16 vCPUs (AMD EPYC).", "rev-vdW-DF2 single point on a slab, with a search for lower electronic states, 3 runs (108 to 113 atoms): 35 to 572 s each on 16 vCPUs (AMD EPYC, Intel Xeon).", "r²SCAN+rVV10 single point on a slab, with a search for lower electronic states, 2 runs (108 to 113 atoms): 332 to 446 s each on 16 vCPUs (Intel Xeon).", "optB88-vdW single point on a slab, with a search for lower electronic states, 2 runs (108 to 113 atoms): 83 to 247 s each on 16 vCPUs (AMD EPYC, Intel Xeon).", "RPBE single point on a slab, with a search for lower electronic states, 2 runs (108 to 113 atoms): 111 to 180 s each on 16 vCPUs (Intel Xeon).", "rev-vdW-DF2 force constants of an adsorbate by finite differences in the DFT code (113 atoms): 725 s on 16 vCPUs (Intel Xeon)."]}